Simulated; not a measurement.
{"formula": "CaV2As2", "space_group": "I4/mmm", "property": "orbital make-up of the electronic states", "method": {"name": "r²SCAN, with Löwdin's projections of the states", "program": "our DFT code", "known_error": "In our tests on 61 crystals, our DFT code and VASP agreed within 0.05 eV on a centre and 1 point on a share nine times in ten, but another choice of orbitals often changes a share by 10 to 60% of itself, and typically moves a centre by 0.1 eV, or by 0.3 for an early metal's d and 0.7 for a metal's p."}, "notes": ["Our DFT code projects the states on free atoms' orbitals, made orthogonal by Löwdin's method, and our own script averages over energy, so counts and shares are approximate.", "A shell's centre is the mean energy of the middle 80% of its filled states, over all its element's atoms, and its marks are the means around their 10% and 90% points. Its count includes its share of the bonds, so a formally empty shell has one too.", "Energies are from the Fermi level, and states are counted down to −17 eV. A shell may have gaps between its marks, so its centre is a mean and needn't be a level. Weight in a distant band can pull a mark far out, and the centre too.", "Densities of states are of both spins, and are converged to about 5%, except beside narrow peaks and in dips. Those at the Fermi level are averaged over about 0.1 eV, so beside a steep edge they take in its tail.", "The rest of the states lies in shells that aren't named, such as most elements' outer s, or in no orbital, as between the atoms. Most metals' empty p shells aren't projected on, so their neighbours' counts and shares take in part of that weight.", "The empty d shell of Ca is projected on for the shares, and not for the counts.", "The d shell of Ca is wide enough to take in part of the neighbours' states, so its weight at the Fermi level can be too high."], "caution": "The crystal's structure or ground state is in some doubt; see the notes after the results.", "structure": {"cell": {"a": 3.86, "c": 12.81}, "sites": [["Ca", "2a", 0, 0, 0], ["V", "4d", 0, 0.5, 0.25], ["As", "4e", 0, 0, 0.3747]], "relaxed_in": "r²SCAN", "starting_structure": "a calculated one from the Open Quantum Materials Database"}, "values": {"filled_shells": {"V 3d": {"electrons_per_atom": 4.0, "centre_eV": -1.73, "lower_mark_eV": -4.3, "upper_mark_eV": -0.4}, "As 4s": {"electrons_per_atom": 1.7, "centre_eV": -11.44, "lower_mark_eV": -12.1, "upper_mark_eV": -8.2}, "As 4p": {"electrons_per_atom": 4.2, "centre_eV": -3.5, "lower_mark_eV": -5.0, "upper_mark_eV": -1.6}}, "states_at_the_fermi_level_per_eV_per_atom": 0.54, "mean_states_per_eV_per_atom_in_ranges_from_the_fermi_level": {"−1.5 to 0 eV": 0.75, "−0.3 to 0 eV": 0.54, "0 to 0.3 eV": 0.49, "0 to 1.5 eV": 0.62}, "shares_at_the_fermi_level_percent": {"V 3d": 75, "As 4p": 13, "Ca 3d": 4, "As 4s": 3, "the rest": 5}, "states_at_the_fermi_level_per_eV_per_atom_of_its_element": {"Ca 3d": 0.11, "V 3d": 1.01, "As 4s": 0.039, "As 4p": 0.18}}, "ground_state": {"method": "r²SCAN", "program": "our DFT code", "energy_above_hull_meV_per_atom": 73, "magnetic_order": "antiferromagnetic"}, "notes_on_the_results": {"notes": ["Within 1.5 eV of the Fermi level the density of states, per eV and atom and averaged over about 0.1 eV, is highest (1.33) at −0.95 eV. It stays above half of that from −1.38 to −0.68 eV. Within 1.5 eV of the Fermi level it is lowest (0.38) at +0.35 eV.", "The remaining notes are on the crystal's structure and ground state.", "Only some starts reach its moments, and DFT often gives such a metal moments that the real one lacks, so this one's may not be real."]}, "run_times": {"this_property": ["Our DFT code, r²SCAN single point with density of states, 2 runs (10 atoms, 243 k-points, 1,445-point k-mesh for the density of states, spin-polarised): 19 s each on 16 vCPUs (AMD EPYC).", "Of these, the runs added for the analysis of the shells (methods run: r²SCAN) used 5.1 vCPU-minutes.", "Of these, the runs added for the analysis of the Fermi level (methods run: r²SCAN) used 5.1 vCPU-minutes.", "A calculation may also rest on runs that weren't added for it."]}}